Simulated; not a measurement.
{"formula": "TmBi2O4Br", "space_group": "P4/mmm", "property": "Seebeck coefficient against doping and temperature", "of": {"carriers": "holes"}, "method": {"name": "Boltzmann equation at a constant relaxation time, on r²SCAN's bands with spin–orbit coupling", "program": "VASP 6.6.1 and BoltzTraP2 26.3.1", "known_error": "In our only tests with gaps over 1 eV in r²SCAN, on three oxides and TiCoSb, whose gaps reach 2.2 eV, it fell short of all 14 measured coefficients, typically by a third."}, "notes": ["The bands are VASP's, with its own PAW files, since our DFT code can't give spin–orbit coupling with the PAW files that we made to hold 4f in the core. So their gap without the coupling can differ from the ground state's.", "BoltzTraP2 interpolated the bands from 194 k-points that symmetry leaves distinct, and misses further points near the edges by about 1 meV.", "Each mass is that of one parabolic band with as many holes and the same conductivity or Seebeck coefficient.", "The values without an axis are for grains of all orientations side by side.", "While one sign of carrier conducts, the coefficient depends on how the relaxation time changes with energy, and not on its length. The second set of values has scattering in proportion to the density of states, which in doped crystals missed measurements by more, nearly always falling short, and sometimes had the wrong sign.", "Doping only moves the Fermi level in the static crystal's bands, which is crude at 10²¹ per cm³. Phonon drag and polarons are left out, and whether the crystal can be so doped or so heated isn't calculated.", "The remaining notes are on the crystal's structure and ground state.", "Tm is calculated as trivalent, with its 4f electrons held in the core, so their moment and levels are left out. Its PAW file is pslibrary's, regenerated with an added f projector that was set by agreement with VASP.", "Tm's empty 4f level may really lie below the conduction band, and narrow the gap.", "The gap in r²SCAN is typically 20 to 30% too narrow, by our tests.", "With spin–orbit coupling a gap in r²SCAN is usually too narrow, so it needn't be nearer the real one than the gap without.", "The ground state's values with spin–orbit coupling are our DFT code's without it, plus the changes that VASP finds in r²SCAN, since our DFT code can't add it with our PAW files that hold 4f electrons in the core."], "caution": "Some of these results are doubtful; see the notes after them.", "structure": {"cell": {"a": 3.848, "c": 9.235}, "sites": [["Tm", "1a", 0, 0, 0], ["Bi", "2h", 0.5, 0.5, 0.2661], ["O", "4i", 0, 0.5, 0.1452], ["Br", "1b", 0, 0, 0.5]], "relaxed_in": "r²SCAN", "starting_structure": "a measured one from the Crystallography Open Database"}, "values": {"net_doping_per_cm3": [1e+18, 1e+19, 1e+20, 1e+21], "seebeck_coefficient_microvolt_per_K": {"300 K": [577, 380, 195, 77], "600 K": [688, 490, 297, 133], "900 K": [747, 549, 353, 170]}, "seebeck_coefficient_with_scattering_by_density_of_states_microvolt_per_K": {"300 K": [515, 318, 137, 22], "600 K": [610, 412, 220, 69], "900 K": [674, 477, 282, 116]}, "seebeck_coefficient_by_axis_microvolt_per_K": {"a": {"300 K": [572, 375, 190, 76], "600 K": [684, 486, 294, 135], "900 K": [750, 552, 356, 177]}, "c": {"300 K": [586, 389, 203, 78], "600 K": [692, 494, 300, 130], "900 K": [743, 545, 348, 160]}}, "conductivity_over_relaxation_time_1e18_per_ohm_m_s": {"300 K": [0.029, 0.29, 2.8, 24], "600 K": [0.026, 0.26, 2.5, 22], "900 K": [0.022, 0.22, 2.2, 20]}, "conductivity_over_relaxation_time_by_axis_1e18_per_ohm_m_s": {"a": {"300 K": [0.026, 0.26, 2.5, 20], "600 K": [0.022, 0.22, 2.2, 19], "900 K": [0.019, 0.19, 1.9, 17]}, "c": {"300 K": [0.034, 0.34, 3.4, 32], "600 K": [0.032, 0.32, 3.2, 29], "900 K": [0.028, 0.28, 2.8, 25]}}, "undoped_seebeck_coefficient_microvolt_per_K": {"900 K": -544}, "undoped_seebeck_coefficient_with_scattering_by_density_of_states_microvolt_per_K": {"900 K": -933}, "undoped_seebeck_coefficient_by_axis_microvolt_per_K": {"a": {"900 K": -660}, "c": {"900 K": -181}}, "undoped_conductivity_over_relaxation_time_1e18_per_ohm_m_s": {"900 K": 0.00022}, "undoped_conductivity_over_relaxation_time_by_axis_1e18_per_ohm_m_s": {"a": {"900 K": 0.00025}, "c": {"900 K": 0.00016}}, "undoped_carriers_of_each_sign_per_cm3": {"900 K": 2100000000000000.0}, "fermi_level_below_the_valence_band_top_eV": {"300 K": [-0.11, -0.05, 0.02, 0.16], "600 K": [-0.28, -0.16, -0.03, 0.13], "900 K": [-0.48, -0.3, -0.12, 0.1]}, "conductivity_mass_in_electron_masses": {"300 K": [0.97, 0.97, 1.0, 1.2], "600 K": [1.1, 1.1, 1.1, 1.3], "900 K": [1.3, 1.3, 1.3, 1.4]}, "seebeck_mass_in_electron_masses": {"300 K": [1.9, 1.9, 2.0, 2.7], "600 K": [2.3, 2.3, 2.3, 2.6], "900 K": [2.4, 2.4, 2.4, 2.4]}, "highest_power_factor_over_relaxation_time_1e10_W_per_m_K2_s": {"300 K": 14, "600 K": 39, "900 K": 58}, "doping_at_that_power_factor_per_cm3": {"300 K": 1e+21, "600 K": 1e+21, "900 K": 1e+21}, "seebeck_coefficient_at_that_power_factor_microvolt_per_K": {"300 K": 77, "600 K": 135, "900 K": 170}, "with_a_coefficient_of_at_least_100_microvolt_per_K": {"highest_power_factor_over_relaxation_time_1e10_W_per_m_K2_s": {"300 K": 13}, "doping_at_that_power_factor_per_cm3": {"300 K": 5e+20}, "seebeck_coefficient_at_that_power_factor_microvolt_per_K": {"300 K": 101}}, "gap_of_these_bands_eV": 1.68}, "ground_state": {"method": "r²SCAN", "program": "our DFT code", "energy_above_hull_meV_per_atom": 0, "magnetic_order_without_4f_moments": "none"}, "notes_on_the_results": {"notes": ["The bands have a gap of 1.68 eV, against a gap of 1.87 eV without spin–orbit coupling. The 4f electrons of Tm are held in the core. That leaves out their moments, which would scatter the carriers, and their levels, which may lie in the gap and trap them.", "Within 0.3 eV of their top, the valence bands have maxima at R (2 valleys). Valleys with a barrier of under 15 meV between them count as one.", "The undoped values hang on the gap, and the coefficient above all on the assumption that electrons and holes have the same relaxation time. At 900 K they hold only for a perfect crystal, since a real one's defects can outnumber so few carriers. At 900 K the coefficient can be tens of μV/K off, since the sums count no state over 18 kT from the Fermi level. At 300 and 600 K the gap is too wide for the sums to give them.", "The highest power factor is sought among the dopings of 10¹⁷ to 10²¹ per cm³ that give the coefficient the carriers' own sign, and leave the Fermi level within 0.5 eV of the gap. At 300 and 900 K it is still rising at one of those limits. At 300 K its coefficient is under 100 μV/K in size, so the carriers' own conduction of heat would leave a poor thermoelectric.", "The remaining notes are on the crystal's structure and ground state.", "The ground state's band edges weren't searched for again with spin–orbit coupling, so its gap with that may be too wide."]}, "run_times": {"this_property": ["VASP, r²SCAN single point, 2 runs (8 atoms): 40 s (32 k-points, light settings) and 89 s (144 k-points) on 4 vCPUs (AMD EPYC).", "VASP, r²SCAN single point with band energies (8 atoms, 72 k-points, bands at 77 k-points): 3.4 min on 4 vCPUs (AMD EPYC).", "VASP, r²SCAN+SOC single point with band energies, 3 runs (8 atoms, 72 k-points): from 6.1 min (bands at 40 k-points) to 13 min (bands at 150 k-points) on 16 vCPUs (AMD EPYC), summing to 27 min.", "BoltzTraP2, band interpolation and Boltzmann transport (8 atoms, 7 bands, 194 irreducible k-points): 5 s on 4 vCPUs (AMD EPYC).", "BoltzTraP2, band interpolation and search for valleys (8 atoms, 7 bands, 194 irreducible k-points): 3 s on 4 vCPUs (AMD EPYC).", "Together these used 7.5 vCPU-hours."]}}